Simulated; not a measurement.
{"formula": "CdCrPa2O8", "space_group": "I-4", "property": "Bader charges", "method": {"name": "r²SCAN, with Bader's analysis of the density", "program": "our DFT code", "known_error": "In our tests on over 100 crystals, our DFT code's and VASP's mean charges of an element differed by 0.01 e in the median, and by about 0.3 e at most, in perchlorates, where our DFT code's match a calculation with all the electrons."}, "notes": ["A Bader charge is not an oxidation state: in a salt it's usually smaller, and in an alloy it also counts how the atoms share the space.", "Our own script averages the atoms' charges, and gives any maximum of the density on a bond between two like atoms of a non-metal or metalloid to those atoms.", "The values leave out spin–orbit coupling.", "The remaining notes are on the crystal's structure and ground state.", "Few compounds of Pa have been made, so a missing competing phase is likelier than usual.", "r²SCAN can choose the wrong magnetic order, or give one to a crystal that really has none."], "caution": "The crystal's structure or ground state is in some doubt; see the notes after the results.", "values": {"mean_charges_e": {"Cd": 1.4, "Cr": 2.04, "Pa": 3.03, "O": -1.19}, "mean_basin_volumes_Å3": {"Cd": 13.8, "Cr": 7.8, "Pa": 15.0, "O": 12.5}}, "structure": {"cell": {"a": 5.26, "c": 10.932}, "sites": [["Cd", "2a", 0, 0, 0], ["Cr", "2c", 0, 0.5, 0.25], ["Pa", "2b", 0, 0, 0.5], ["Pa", "2d", 0, 0.5, 0.75], ["O", "8g", 0.1818, 0.2735, 0.337], ["O", "8g", 0.1896, 0.304, 0.5965]], "relaxed_in": "r²SCAN", "starting_structure": "a calculated one from the Alexandria database"}, "ground_state": {"method": "r²SCAN", "program": "our DFT code", "energy_above_hull_meV_per_atom": 75, "magnetic_order": "ferromagnetic", "kind_of_order_is_decided_in_this_method": false}, "notes_on_the_results": {"notes": ["The remaining notes are on the crystal's structure and ground state.", "The magnetic order is undecided, since the lowest states are too close to rank with confidence.", "The gap depends on the order: in r²SCAN and on the same k-points, another state, with opposed spins and no net moment, has a gap that is 0.08 eV wider.", "Without a U, the gap in r²SCAN of a compound with moments on an open d shell can be several times too narrow."]}, "run_times": {"this_property": ["Our DFT code, r²SCAN single point with Bader charges (12 atoms, 256 k-points, spin-polarised): 2.9 min on 4 vCPUs (Intel Xeon)."]}}